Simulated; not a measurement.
{"formula": "Mg2SnO4", "space_group": "Pbam", "property": "Seebeck coefficient against doping and temperature", "of": {"carriers": "electrons"}, "method": {"name": "Boltzmann equation at a constant relaxation time, on HSE06's bands with spin–orbit coupling, as our own script fitted them to its levels and r²SCAN's", "program": "The DFT code and BoltzTraP2 26.3.1", "known_error": "In our only tests with gaps over 1 eV in r²SCAN, on three oxides and TiCoSb, whose gaps reach 2.2 eV, it fell short of all 14 measured coefficients, typically by a third. Our checks add no k-points between the lines that a note describes, so a value can occasionally be off by several times what they show, above all where many bands cross near an edge, as in a supercell."}, "notes": ["Each mass is that of one parabolic band with as many electrons and the same conductivity or Seebeck coefficient.", "The values without an axis are for grains of all orientations side by side.", "While one sign of carrier conducts, the coefficient depends on how the relaxation time changes with energy, and not on its length. The second set of values has scattering in proportion to the density of states, which in doped crystals missed measurements by more, nearly always falling short, and sometimes had the wrong sign.", "The highest power factor is sought among the dopings of 10¹⁷ to 10²¹ per cm³ that give the coefficient the carriers' own sign, and leave the Fermi level within 0.5 eV of the gap.", "Doping only moves the Fermi level in the static crystal's bands, which is crude at 10²¹ per cm³. Phonon drag and polarons are left out, and whether the crystal can be so doped or so heated isn't calculated.", "The remaining notes are on the crystal's structure and ground state.", "The gap in r²SCAN is typically 20 to 30% too narrow, by our tests."], "caution": "The crystal's structure or ground state is in some doubt; see the notes after the results.", "values": {"net_doping_per_cm3": [1e+18, 1e+19, 1e+20, 1e+21], "seebeck_coefficient_microvolt_per_K": {"300 K": [-351, -167, -46, null], "600 K": [-441, -248, -89, null], "900 K": [-494, -299, -125, null]}, "seebeck_coefficient_with_scattering_by_density_of_states_microvolt_per_K": {"300 K": [-306, -129, -27, null], "600 K": [-394, -203, -57, null], "900 K": [-445, -251, -85, null]}, "seebeck_coefficient_by_axis_microvolt_per_K": {"a": {"300 K": [-351, -166, -46, null], "600 K": [-440, -247, -88, null], "900 K": [-493, -298, -124, null]}, "b": {"300 K": [-351, null, -46, null], "600 K": [-441, null, -89, null], "900 K": [-494, -298, -125, null]}, "c": {"300 K": [null, -167, -47, null], "600 K": [-442, -248, -90, null], "900 K": [-495, -300, -126, null]}}, "conductivity_over_relaxation_time_1e18_per_ohm_m_s": {"300 K": [0.084, 0.84, 7.9, null], "600 K": [0.082, 0.82, 7.8, null], "900 K": [0.08, 0.8, 7.6, null]}, "conductivity_over_relaxation_time_by_axis_1e18_per_ohm_m_s": {"a": {"300 K": [0.073, 0.72, 6.7, null], "600 K": [0.071, 0.7, 6.6, null], "900 K": [0.069, 0.68, 6.5, null]}, "b": {"300 K": [0.09, null, 8.4, null], "600 K": [0.088, null, 8.2, null], "900 K": [0.085, 0.85, 8.1, null]}, "c": {"300 K": [null, 0.9, 8.5, null], "600 K": [0.088, 0.88, 8.4, null], "900 K": [0.086, 0.86, 8.3, null]}}, "fermi_level_above_the_conduction_band_bottom_eV": {"300 K": [-0.04, 0.04, 0.23, null], "600 K": [-0.13, 0.0, 0.22, null], "900 K": [-0.25, -0.06, 0.2, null]}, "conductivity_mass_in_electron_masses": {"300 K": [0.33, 0.34, 0.36, null], "600 K": [0.34, 0.34, 0.36, null], "900 K": [0.35, 0.35, 0.37, null]}, "seebeck_mass_in_electron_masses": {"300 K": [0.33, 0.33, 0.33, null], "600 K": [0.33, 0.33, 0.34, null], "900 K": [0.34, 0.34, 0.34, null]}, "highest_power_factor_over_relaxation_time_1e10_W_per_m_K2_s": {"300 K": 2.4, "600 K": 6.6, "900 K": 12}, "doping_at_that_power_factor_per_cm3": {"300 K": 2e+19, "600 K": 5e+19, "900 K": 9e+19}, "seebeck_coefficient_at_that_power_factor_microvolt_per_K": {"300 K": -135, "600 K": -134, "900 K": -135}, "gap_of_these_bands_eV": 4.7}, "structure": {"cell": {"a": 5.149, "b": 9.828, "c": 3.069}, "sites": [["Mg", "4g", 0.0191, 0.288, 0], ["Sn", "2b", 0, 0, 0.5], ["O", "4g", 0.2903, 0.5886, 0], ["O", "4h", 0.2196, 0.8243, 0.5]], "relaxed_in": "r²SCAN", "starting_structure": "a calculated one from the Materials Project"}, "ground_state": {"method": "r²SCAN", "program": "dft", "energy_above_hull_meV_per_atom": 43, "magnetic_order": "none"}, "notes_on_the_results": {"notes": ["The bands are r²SCAN's, corrected by a fit to HSE06's own levels at 42 k-points. Near the edges the fit misses a point that is left out of it by about 4 meV, on average.", "The bands have a gap of 4.70 eV, against a gap of 3.75 eV in r²SCAN with spin–orbit coupling.", "Within 0.3 eV of their bottom, the conduction bands have minima at Γ (one valley).", "The sums count the calculated bands' states within 1.2 eV of the band edges, with BoltzTraP2's limit on the Fermi function's argument (fd._FD_XMAX) set to 60. For the second set, our script finds the mean squared velocity at each energy in bins of 0.005 meV, on up to eight randomly shifted k-meshes.", "BoltzTraP2 interpolated the bands from 886 k-points that symmetry leaves distinct, and misses further points near the edges by about 1 meV. The crystal's lattice planes lie up to 9.8 Å apart, so each k-point near a band edge was put on a line of 12 across the zone, at right angles to those planes. As a check, the sums were repeated with lines of half as many, and with a Fourier series that is smoother from one line to the next, each time with other random shifts. That changes the given tables of Seebeck coefficients and conductivities by 5% or less, with a coefficient's size taken as at least 86 μV/K and at most 500. Any that it changes by over 5%, or doesn't give, is null, as is an axis's coefficient wherever its conductivity is. So is any mass or power factor that rests on one, or itself changes by over 10%, or whose best doping isn't settled.", "A Seebeck coefficient is also null where the Fermi level would lie over 0.5 eV beyond the gap, which wasn't calculated.", "The remaining notes are on the crystal's structure and ground state.", "The crystal's relaxation moved far from the starting structure.", "The crystal lies 43 meV per atom above another structure of this formula, one from Alexandria in space group P4_122."]}, "run_times": {"this_property": ["r²SCAN+SOC single point with band energies, 7 runs (14 atoms, 64 k-points): from 8 s (bands at 12 k-points) to 31 s (bands at 76 k-points) on 16 vCPUs, summing to 2.3 min.", "Gaussian-process model of a hybrid's correction to the bands, 3 runs: 2 to 3 s each on 4 vCPUs (AMD EPYC), summing to 7 s.", "HSE06+SOC single point with band energies, 2 runs (14 atoms, 30 k-points, light settings): 46 s (bands at 18 k-points) and 1.8 min (bands at 12 k-points) on 16 vCPUs.", "r²SCAN+SOC single point with band energies, 5 runs (14 atoms, 64 k-points): from 15 s to 46 s (both of those: bands at 114 k-points) on 16 vCPUs (Intel Xeon), summing to 2.3 min.", "BoltzTraP2, band interpolation and Boltzmann transport, 3 runs (14 atoms, 14 bands): from 23 s (886 irreducible k-points) to 31 s (586 irreducible k-points) on 4 vCPUs (AMD EPYC), summing to 85 s.", "BoltzTraP2, band interpolation and search for valleys (14 atoms, 14 bands, 323 irreducible k-points): 4 s on 4 vCPUs (AMD EPYC).", "Together these used 2.0 vCPU-hours."]}}